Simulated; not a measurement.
{"formula": "BaAl2Ge2", "space_group": "Pnma", "property": "Bader charges", "method": {"name": "r²SCAN, with Bader's analysis of the density", "program": "our DFT code", "known_error": "In our tests on over 100 crystals, our DFT code's and VASP's mean charges of an element differed by 0.01 e in the median, and by about 0.3 e at most, in perchlorates, where our DFT code's match a calculation with all the electrons."}, "notes": ["Sites are numbered by element in the order of the structure's list, and are given only where an element's atoms differ by 0.05 e or more.", "A Bader charge is not an oxidation state: in a salt it's usually smaller, and in an alloy it also counts how the atoms share the space.", "Our own script averages the atoms' charges, and gives any maximum of the density on a bond between two like atoms of a non-metal or metalloid to those atoms.", "Electrons between the atoms, as in an electride, count as an atom's unless the density has a maximum there."], "caution": "The crystal's structure or ground state is in some doubt; see the notes after the results.", "structure": {"cell": {"a": 10.271, "b": 4.272, "c": 10.99}, "sites": [["Ba", "4c", 0.2484, 0.25, 0.1752], ["Al", "4c", 0.0411, 0.25, 0.8833], ["Al", "4c", 0.1003, 0.25, 0.4528], ["Ge", "4c", 0.3527, 0.25, 0.4594], ["Ge", "4c", 0.4769, 0.25, 0.843]], "relaxed_in": "r²SCAN", "starting_structure": "a measured one from the Crystallography Open Database"}, "values": {"mean_charges_e": {"Ba": 1.28, "Al": 1.61, "Ge": -2.25}, "charges_of_unlike_sites_e": {"Al1": 1.64, "Al2": 1.59}, "mean_basin_volumes_Å3": {"Ba": 27.1, "Al": 10.5, "Ge": 36.2}}, "ground_state": {"method": "r²SCAN", "program": "our DFT code", "energy_above_hull_meV_per_atom": 0, "magnetic_order": "none"}, "notes_on_the_results": {"notes": ["The remaining notes are on the crystal's structure and ground state.", "The ground state's bands, in r²SCAN, touch or overlap only slightly, and that functional can close a real gap."]}, "run_times": {"this_property": ["Our DFT code, r²SCAN single point with Bader charges (20 atoms, 192 k-points): 20 s on 16 vCPUs (AMD EPYC)."]}}